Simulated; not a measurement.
{"formula": "Hg3OsF6", "space_group": "C2/m", "property": "plasma frequency and Fermi velocity", "method": {"name": "r²SCAN+rVV10", "program": "The DFT code and BoltzTraP2 26.3.1", "known_error": "In our tests on 28 metals, its plasma frequencies missed the measured ones by 13% in the median and were mostly too high, most of all in the magnets Fe and FeSn, at 1.7 and 2.6 times the measured."}, "notes": ["BoltzTraP2 interpolated the bands from 11518 irreducible k-points. The sums over the Fermi surface are at 300 K, without spin–orbit coupling. The plasma frequency is Drude's, unscreened. All electrons are taken to have one mean free path λ, which isn't calculated. Correlations that make electrons heavier are left out.", "These are the figures of the magnetic order that is given, and can change much with that order.", "The remaining notes are on the crystal's structure and ground state.", "Without a U, r²SCAN+rVV10 can turn an insulating oxide or halide with moments into a metal.", "The magnetic orders were compared without spin–orbit coupling, which is strong on Os, and can change which is lowest.", "r²SCAN+rVV10 can give a metal moments that are too large, or that the real one lacks, and can choose the wrong order."], "caution": "Some of these results are doubtful; see the notes after them.", "values": {"plasma_frequency_eV": 5.58, "rms_fermi_velocity_1e5_m_per_s": 15.4, "resistivity_times_mean_free_path_1e-16_ohm_m2": 24.4, "lowest_plasma_frequency_eV": null, "highest_plasma_frequency_eV": 6.88, "resistivity_times_mean_free_path_along_best_axis_1e-16_ohm_m2": 16.0, "resistivity_times_mean_free_path_along_worst_axis_1e-16_ohm_m2": null}, "structure": {"cell": {"a": 5.072, "b": 8.645, "c": 7.373, "beta": 93.36}, "sites": [["Hg", "2a", 0, 0, 0], ["Hg", "4g", 0, 0.3333, 0], ["Os", "2c", 0, 0, 0.5], ["F", "4i", 0.2887, 0, 0.3488], ["F", "8j", 0.1617, 0.1524, 0.6533]], "relaxed_in": "r²SCAN+rVV10", "starting_structure": "a calculated one from the Alexandria database"}, "ground_state": {"method": "r²SCAN+rVV10", "program": "dft", "energy_above_hull_meV_per_atom": 26, "magnetic_order": "antiferromagnetic", "kind_of_order_is_decided_in_this_method": false}, "notes_on_the_results": {"notes": ["The plasma frequency is 6.88 eV along a, 6.78 along b and 0.37 normal to the ab plane, with a root mean square of 5.58. On their own k-mesh, these sums have 0.081 states per eV and atom at the Fermi level.", "The resistivity times λ is 16.0 × 10⁻¹⁶ Ω m² along a, 16.7 along b and 4400 normal to the ab plane, with a harmonic mean of 24.4. A product of over 999 isn't given as a value, since it is only rough, and the k-mesh's noise can make it far too low.", "The figures for the poorest direction aren't settled, since a plasma frequency differs by 0.12 eV between the two densest k-meshes that were used.", "The remaining notes are on the crystal's structure and ground state.", "The crystal's relaxation began in space group P-31m with 10 atoms in the primitive cell, and didn't keep that symmetry.", "The magnetic order is undecided, since the lowest states are too close to rank with confidence."]}, "run_times": {"this_property": ["r²SCAN+rVV10 single point with band energies, 32 runs (20 atoms, 324 k-points, spin-polarised): from 40 s (bands at 70 k-points) to 3.7 min (bands at 720 k-points) on 16 vCPUs, summing to 73 min.", "BoltzTraP2, band interpolation and Boltzmann transport, 4 runs (20 atoms, 6 bands): from 7 s (70 irreducible k-points) to 17 s (1,448 irreducible k-points) on 4 vCPUs (AMD EPYC), summing to 45 s.", "BoltzTraP2, band interpolation and Boltzmann transport, 2 runs (20 atoms, 6 bands): 43 s (3,782 irreducible k-points) and 5.4 min (11,518 irreducible k-points) on 32 vCPUs.", "Together these used 23 vCPU-hours."]}}